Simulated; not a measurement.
{"formula": "Pb3O(OH)2I2", "space_group": "C2/m", "property": "Bader charges", "method": {"name": "r²SCAN, with Bader's analysis of the density", "program": "our DFT code", "known_error": "In our tests on over 100 crystals, our DFT code's and VASP's mean charges of an element differed by 0.01 e in the median, and by about 0.3 e at most, in perchlorates, where our DFT code's match a calculation with all the electrons."}, "notes": ["Sites are numbered by element in the order of the structure's list, and are given only where an element's atoms differ by 0.05 e or more.", "A Bader charge is not an oxidation state: in a salt it's usually smaller, and in an alloy it also counts how the atoms share the space.", "Our own script averages the atoms' charges, and gives any maximum of the density on a bond between two like atoms of a non-metal or metalloid to those atoms.", "The values leave out spin–orbit coupling.", "The remaining notes are on the crystal's structure and ground state.", "The gap in r²SCAN is typically 20 to 30% too narrow, by our tests.", "With spin–orbit coupling a gap in r²SCAN is usually too narrow, so it needn't be nearer the real one than the gap without."], "values": {"mean_charges_e": {"Pb": 1.29, "O": -1.23, "H": 0.56, "I": -0.64}, "charges_of_unlike_sites_e": {"Pb1": 1.32, "Pb2": 1.21, "Pb3": 1.33}, "mean_basin_volumes_Å3": {"Pb": 25.5, "O": 15.7, "H": 4.0, "I": 50.1}}, "structure": {"cell": {"a": 13.623, "b": 6.027, "c": 12.373, "beta": 106.72}, "sites": [["Pb", "4i", 0.0613, 0, 0.889], ["Pb", "4i", 0.2027, 0, 0.351], ["Pb", "4i", 0.3818, 0, 0.8866], ["O", "4g", 0, 0.2485, 0], ["O", "8j", 0.0717, 0.238, 0.2486], ["H", "8j", 0.0362, 0.3018, 0.2984], ["I", "4i", 0.1549, 0, 0.5942], ["I", "4i", 0.2879, 0, 0.1331]], "relaxed_in": "r²SCAN", "starting_structure": "a calculated one from the Open Quantum Materials Database"}, "ground_state": {"method": "r²SCAN", "program": "our DFT code", "energy_above_hull_meV_per_atom": 15, "magnetic_order": "none"}, "notes_on_the_results": {"notes": ["The basins leave out 5% of the cell, where the density is under 0.001 electrons per bohr³."]}, "run_times": {"this_property": ["Our DFT code, r²SCAN single point with Bader charges (20 atoms, 100 k-points): 13 s on 16 vCPUs (AMD EPYC)."]}}